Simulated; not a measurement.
{"film": "amorphous LaAlO₃", "gas": "O₂", "method": "Plane-wave PAW DFT in VASP 6.6.1, at Γ, in fixed periodic cells with one neutral molecule or atom of the gas. The learned potential PET-MAD-S 1.6, with D3, proposed the sites and paths, and chose the optimiser's steps. It knows no spin, so it was shown N₂ in place of O₂. The search can therefore miss places where O₂ takes an electron from the film or reacts with it. Any structure here was then relaxed on r²SCAN+rVV10's own forces, with a cutoff of 400 eV and VASP's standard PAW datasets for most non-metals. Those settings also gave the vibrations, and leave multiple bonds such as N₂'s about 1% too long. Energies are single points at those structures, with more accurate datasets and a cutoff of 600 eV, in r²SCAN+rVV10, rev-vdW-DF2, PBE0-D3(BJ) and r²SCAN. The last lacks long-range dispersion, and any of them may prefer another site or path than the first's. O₂ is held in its triplet. Energies have no zero-point or thermal term, unless they say so.", "cells": "The film is modelled by 6 periodic cells, with no surface, which were chosen from 8 for a low energy and a wide gap. First the learned potential PET-MAD-S 1.6 quenched them from the melt at a median of about 60 K/ps, with springs to keep hot anions from pairing. r²SCAN, in an earlier build of our DFT code, then aged each by keeping whichever of over 100 local disturbances lowered it, and r²SCAN+rVV10 relaxed it to zero stress. This case tried 5 of them, with their atoms relaxed again in VASP.", "check_against_measurements": "This case has no verdict of its own. r²SCAN+rVV10's medians, with zero-point energy, were compared with measurements by marks that were set beforehand. For He, Ne, H₂, O₂, Ar and N₂ in plain, melt-quenched amorphous SiO₂ they're 0.07 eV from silica glass's heats of solution on average, and five bind too strongly. That passes the mark of 0.1 eV, but is 64% of their mean size, so it shows little more than that they're small. SiO₂ of ordinary density that was built by bond switching does the same.", "known_errors": "These are in r²SCAN+rVV10, with percentages of the values' mean size. A case's cells scatter by 0.12 eV (33%) on average, as a standard deviation, so a median of five is itself rough. In cells of 22 films, nearly all of light elements, eight k-points, relaxing at the final settings, or single points in a second code (our DFT code) each moved the value by at most 0.006 eV (under 2%) on average, as did eight copies of the cell with one molecule, in the learned potential. A harder search from another seed found a site more than 0.05 eV lower in 1 of 30 cells, by 0.38 eV (57% of that one).", "film_alone": {"atoms_in_a_cell": {"Al": 21, "La": 21, "O": 63}, "density_g_per_cm3": 4.96, "median_gap_at_Γ_eV": {"r²SCAN+rVV10": 4.14, "rev-vdW-DF2": 3.63, "PBE0-D3(BJ)": 6.0, "r²SCAN": 4.22}}, "definitions": "A cell's energy of solution is that of moving one molecule or atom from the vacuum to the lowest site found in that cell, and is negative where it binds. The gas has to stay whole, with no new covalent bond, though it may bind to a metal's ion, and H₂O, NH₃, HF and H₂ to any cation. The potential relaxed it from dozens of starts in each cell, and r²SCAN+rVV10 from the lowest few of those. A real film also has rare sites that cells so small lack, which could hold the first of a gas more tightly. The gas's vibrations are harmonic, with the film held. One whose force constant is negative or under 0.05 eV/Å² is listed as soft, and is raised to that wherever it's used. The film's strain energy is that of its atoms as they stand, with the gas taken away, minus the relaxed film's. Two of the film's atoms count as bonded up to 0.33 Å beyond their covalent radii's sum, but not a metal to a metal, Si or Ge, nor two cations that only share an edge. A bond is listed as broken or made only if their distance also changes by more than 0.5 Å.", "cells_with_a_value": 5, "doubts": ["Some of these results are doubtful; see the notes after them."], "free_gas_in_r²SCAN+rVV10": {"bonds_Å": [1.224], "wavenumbers_per_cm": [1640]}, "median_energy_of_solution_eV": {"r²SCAN+rVV10": 0.39, "rev-vdW-DF2": 0.4, "PBE0-D3(BJ)": 0.65, "r²SCAN": 0.72}, "methods_with_dispersion_agree": {"on_the_sign": true, "spread_eV": 0.26, "as_a_percent_of_r²SCAN+rVV10's": 67}, "r²SCAN+rVV10's_median_with_the_gas's_zero-point_energy_eV": 0.44, "by_cell": {"cell 1": {"energy_above_the_free_gas_eV": {"r²SCAN+rVV10": 0.72, "rev-vdW-DF2": 0.88, "PBE0-D3(BJ)": 1.03, "r²SCAN": 1.03}, "r²SCAN+rVV10": {"zero-point_energy_above_the_free_gas's_eV": 0.05, "gas's_wavenumbers_per_cm": [70, 180, 210, 210, 250, 1490], "gas's_bonds_Å": [1.238], "nearest_contacts_Å": "O···O 2.57, O···O 2.61, O···O 2.61, O···O 2.63, O···O 2.66, O···O 2.72", "gas's_Bader_charge": -0.2, "gas's_share_of_its_free_spin": 0.91, "from_its_centre_to_the_untouched_film's_nearest_atom_Å": 2.35, "film's_largest_move_Å": "O 0.91", "film's_strain_energy_eV": 0.38, "film's_bonds_changed": {"broken": {"La–O": 2}, "made": {"La–O": 2}}, "gas's_atoms_from_its_centre_Å": "O 0.46 0.34 -0.25; O -0.46 -0.34 0.25", "film's_atoms_within_4_Å_of_that_centre": "O 1.39 -1.82 1.25; O -1.96 1.76 -0.26; O -0.87 -2.00 -1.72; La 1.61 -1.84 -1.48; O 0.48 -0.03 -2.83; O -1.11 0.94 2.49; O 1.99 0.90 1.92; Al -1.40 2.24 1.31; O 0.11 2.88 0.65; Al 2.67 -0.66 1.43; Al -0.81 2.86 -1.20; Al 0.60 0.97 3.02; Al -1.11 -0.81 -2.97; La -3.30 -0.25 -0.35; O 3.27 -0.64 -0.25; O 0.93 2.80 -1.97; Al -1.36 -3.30 -0.60; Al 1.31 1.49 -3.14; Al 0.55 -3.17 1.87; O -2.62 0.03 -2.68; La 2.53 2.88 0.57; O -0.99 -3.57 1.13; O -2.97 -2.53 -0.15"}}, "cell 2": {"energy_above_the_free_gas_eV": {"r²SCAN+rVV10": 0.54, "rev-vdW-DF2": 0.61, "PBE0-D3(BJ)": 0.99, "r²SCAN": 0.87}, "r²SCAN+rVV10": {"zero-point_energy_above_the_free_gas's_eV": 0.04, "gas's_wavenumbers_per_cm": [100, 140, 160, 230, 320, 1360], "gas's_bonds_Å": [1.263], "nearest_contacts_Å": "O···O 2.24, O···La 2.66, O···O 2.76, O···Al 2.83, O···O 2.84, O···O 2.84", "gas's_Bader_charge": -0.32, "gas's_share_of_its_free_spin": 0.83, "from_its_centre_to_the_untouched_film's_nearest_atom_Å": 0.99, "film's_largest_move_Å": "La 1.70", "film's_strain_energy_eV": 0.56, "film's_bonds_changed": {"broken": {"La–O": 5}, "made": {"Al–O": 1, "La–O": 8}}, "gas's_atoms_from_its_centre_Å": "O -0.28 0.54 0.18; O 0.28 -0.54 -0.18", "film's_atoms_within_4_Å_of_that_centre": "O 1.94 -0.86 1.28; La -2.10 -0.94 -1.31; O 2.18 1.77 -0.01; Al 2.23 0.88 1.50; O -1.34 1.31 -2.33; O 1.03 0.01 -2.96; O -1.82 -2.56 0.42; O -3.14 0.08 0.54; O -0.96 -0.98 2.91; O 1.14 1.20 2.85; La 0.22 -2.74 1.84; Al -2.69 1.61 1.20; Al -0.45 0.64 3.27; O -1.95 2.83 0.15; Al 0.24 1.56 -3.07; O -1.67 1.66 2.57; O -0.30 -2.50 -2.64; Al -2.10 2.70 -1.60; O 1.58 -3.50 -0.21; Al 1.90 3.28 -0.84; O 1.40 2.74 -2.45"}}, "cell 3": {"energy_above_the_free_gas_eV": {"r²SCAN+rVV10": 0.39, "rev-vdW-DF2": 0.4, "PBE0-D3(BJ)": 0.65, "r²SCAN": 0.72}, "r²SCAN+rVV10": {"zero-point_energy_above_the_free_gas's_eV": 0.04, "gas's_wavenumbers_per_cm": [90, 130, 160, 190, 220, 1540], "gas's_bonds_Å": [1.228], "nearest_contacts_Å": "O···Al 2.39, O···O 2.59, O···O 2.65, O···O 2.66, O···O 2.72, O···O 2.75", "gas's_Bader_charge": -0.17, "gas's_share_of_its_free_spin": 0.92, "from_its_centre_to_the_untouched_film's_nearest_atom_Å": 2.35, "film's_largest_move_Å": "O 2.03", "film's_strain_energy_eV": 0.36, "part_of_that_which_stays_once_the_film_is_relaxed_without_the_gas_eV": 0.18, "film's_bonds_changed": {"broken": {"La–O": 6}, "made": {"Al–O": 1, "La–O": 5}}, "gas's_atoms_from_its_centre_Å": "O -0.23 0.23 0.52; O 0.23 -0.23 -0.52", "film's_atoms_within_4_Å_of_that_centre": "O 1.50 2.03 -0.53; O -2.14 -0.54 -1.67; O 2.20 -1.46 0.96; Al -0.66 -0.87 -2.65; O -0.51 -2.88 -0.20; O -2.71 -0.75 1.05; La 3.19 0.55 0.29; O 1.12 -0.87 -2.93; O -0.84 -0.30 3.15; Al -2.27 0.40 2.40; La -1.06 -2.54 1.93; O -2.12 2.30 -1.25; La 2.06 -2.41 -1.19; O -2.07 2.04 1.82; Al 1.01 3.40 0.38; O -0.90 0.74 -3.41; Al -3.62 -0.21 -0.56; Al -2.90 2.49 0.34; Al -2.56 1.17 -2.64; O 0.70 3.20 2.07; La 1.78 2.03 -2.82"}}, "cell 4": {"energy_above_the_free_gas_eV": {"r²SCAN+rVV10": 0.26, "rev-vdW-DF2": 0.35, "PBE0-D3(BJ)": 0.57, "r²SCAN": 0.57}, "r²SCAN+rVV10": {"zero-point_energy_above_the_free_gas's_eV": 0.04, "gas's_wavenumbers_per_cm": [120, 120, 160, 180, 210, 1500], "gas's_bonds_Å": [1.235], "nearest_contacts_Å": "O···O 2.57, O···O 2.62, O···O 2.71, O···La 2.74, O···O 2.76, O···O 2.78", "gas's_Bader_charge": -0.19, "gas's_share_of_its_free_spin": 0.91, "from_its_centre_to_the_untouched_film's_nearest_atom_Å": 2.49, "film's_largest_move_Å": "O 0.22", "film's_strain_energy_eV": 0.16, "film's_bonds_changed": "none", "gas's_atoms_from_its_centre_Å": "O -0.03 -0.13 0.60; O 0.03 0.13 -0.60", "film's_atoms_within_4_Å_of_that_centre": "O -2.23 1.32 -0.29; O -0.73 -2.34 -1.08; O 2.17 -1.59 0.02; O 2.00 1.73 0.92; La -0.54 2.83 0.36; Al 0.94 -2.68 -0.63; O 1.81 1.63 -2.09; O -1.71 0.68 2.76; La -0.70 -1.22 3.02; La -2.90 -0.87 -1.68; La 2.53 -0.61 -2.42; Al 2.65 2.31 -0.65; O 1.62 -1.00 3.23; La 3.42 -0.26 1.54; O 0.30 -0.63 -3.69; O 3.75 0.71 -0.77"}}, "cell 5": {"energy_above_the_free_gas_eV": {"r²SCAN+rVV10": -0.17, "rev-vdW-DF2": -0.15, "PBE0-D3(BJ)": 0.32, "r²SCAN": 0.17}, "r²SCAN+rVV10": {"zero-point_energy_above_the_free_gas's_eV": 0.03, "gas's_wavenumbers_per_cm": [110, 180, 220, 240, 300, 1130], "gas's_bonds_Å": [1.353], "nearest_contacts_Å": "O···La 2.61, O···La 2.64, O···La 2.69, O···O 2.70, O···La 2.74, O···O 2.84", "gas's_Bader_charge": -0.89, "gas's_share_of_its_free_spin": 0.46, "from_its_centre_to_the_untouched_film's_nearest_atom_Å": 1.66, "film's_largest_move_Å": "O 1.52", "film's_strain_energy_eV": 1.61, "film's_bonds_changed": {"broken": {"Al–O": 2, "La–O": 3}, "made": {"La–O": 6}}, "gas's_atoms_from_its_centre_Å": "O -0.26 -0.47 -0.41; O 0.26 0.47 0.41", "film's_atoms_within_4_Å_of_that_centre": "La 0.95 1.34 -1.95; La -1.74 0.36 2.21; O -1.60 2.33 1.03; La 2.21 -0.18 2.06; O 1.85 -2.42 -0.19; O -2.54 0.79 -1.54; Al -2.16 2.28 -0.61; O 0.18 -1.04 3.05; La -2.61 -1.69 -1.13; O 3.36 0.34 0.04; O -3.03 -1.14 1.03; O 2.03 -0.58 -2.69; Al 0.38 -3.43 -0.32; O -0.88 3.09 -1.45; O -0.72 -3.29 1.17; O -0.58 -3.09 -1.78; O 1.89 3.07 -0.65; Al 2.62 -1.99 -1.76; O 0.82 2.35 2.86; Al -0.04 -2.77 2.82"}}}, "notes_on_the_results": {"doubts": ["At cell 1's lowest site, the film's relaxation with the gas taken out failed, so that energy may include a settling of the film's own.", "At cell 2's lowest site, the film's relaxation with the gas taken out failed, so that energy may include a settling of the film's own.", "At cell 2's lowest site, the gas has taken 0.3 of an electron, so it's partly an ion, which semilocal functionals tend to favour.", "At cell 5's lowest site, the film has settled 0.10 eV below its first form, even with the gas taken out, so that energy counts from the settled film.", "At cell 5's lowest site, the gas has taken 0.9 of an electron, so it's partly an ion, which semilocal functionals tend to favour.", "At cell 5's lowest site, some of the gas's spin has passed to the film."]}, "run_times": ["r²SCAN+rVV10 relaxation and vibrations of the free gas, in VASP (2 atoms): 442 s on 16 vCPUs (AMD EPYC).", "single points in r²SCAN+rVV10, then rev-vdW-DF2, then r²SCAN, then PBE0-D3(BJ), in VASP, 17 runs (2 to 107 atoms): 340 to 17,623 s each on 16 vCPUs (AMD EPYC, Intel Xeon).", "r²SCAN+rVV10 relaxation of the film alone, in VASP, 12 runs (105 atoms): 484 to 6,739 s each on 16 vCPUs (AMD EPYC, Intel Xeon).", "the search for sites and paths with the learned potential PET-MAD-S 1.6, 5 runs (107 atoms): 8,345 to 10,871 s each on 16 vCPUs (AMD EPYC).", "r²SCAN+rVV10 relaxation of the gas at a site, in VASP, 11 runs (107 atoms): 759 to 8,044 s each on 16 vCPUs (AMD EPYC, Intel Xeon).", "r²SCAN+rVV10 search for the saddle at a top, in VASP, 21 runs (107 atoms): 2,062 to 16,417 s each on 16 vCPUs (AMD EPYC, Intel Xeon).", "a search for the saddle at a top, in VASP, with no result as it passed its time limit, 3 runs: 28,804 s each on 16 vCPUs (AMD EPYC, Intel Xeon).", "r²SCAN+rVV10 search for the saddle at a top, in VASP, 2 runs (107 atoms): 12,953 to 15,546 s each on 32 vCPUs (AMD EPYC).", "r²SCAN+rVV10 relaxations from both sides of the highest top, in VASP, 5 runs (107 atoms): 6,417 to 9,910 s each on 16 vCPUs (AMD EPYC, Intel Xeon).", "a relaxation of the film alone, in VASP, with no result, 2 runs: 1,878 to 8,032 s each on 16 vCPUs (AMD EPYC, Intel Xeon).", "single points in r²SCAN+rVV10, in VASP, 10 runs (105 atoms): 602 to 3,639 s each on 16 vCPUs (AMD EPYC, Intel Xeon).", "r²SCAN+rVV10 vibrations of the gas in the held film, in VASP, 9 runs (107 atoms): 2,442 to 3,887 s each on 16 vCPUs (AMD EPYC, Intel Xeon).", "a search for the saddle at a top, in VASP, with no result as it passed its time limit: 57,604 s on 32 vCPUs (AMD EPYC).", "the gas's vibrations in the held film, in VASP, with no result as it passed its time limit: 14,404 s on 16 vCPUs (AMD EPYC).", "r²SCAN+rVV10 vibrations of the gas in the held film, in VASP (107 atoms): 11,422 s on 32 vCPUs (Intel Xeon)."]}